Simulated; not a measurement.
{"formula": "K2TaSbO6", "space_group": "Fm-3m", "property": "relaxed structure and formation energy", "method": {"name": "r²SCAN", "program": "dft", "known_error": "On oxides and halides in our tests, it missed measured formation enthalpies by 0.07 eV per atom and volumes by 1% on average. Its competing phases and elements may have used any of our builds. Put on one zero, their energies agreed within 0.13 meV per atom in nine of ten, but about one magnetic run in fifty ended in another state."}, "notes": ["A learned potential took the relaxation's first steps, and DFT finished it. No distortion of lower symmetry was looked for, except any that an order of spins or orbitals brings, so the crystal may be unstable against one.", "The values with spin–orbit coupling rest on a further run, with no atom moved. All the others leave it out.", "The hull is built from a list of measured and predicted phases of these elements, in the same method. Most of those were relaxed by a learned potential and then loosely by DFT, which in a few left the potential's cell as it was.", "In our tests the cohesive energies of 22 transition metals missed by 0.4 eV per atom on average, and a compound carries its elements' errors in proportion.", "The formation energy is relative to bcc K, bcc Ta, rhombohedral Sb and O₂ molecules.", "Our list of phases has no other structure of this formula, so none was compared.", "In a wide-gap oxide of Ti, V, Nb, Ta, Mo or W, the gap in r²SCAN is typically 0 to 15% below the measured edge of absorption, by our tests."], "values": {"formation_energy_eV_per_atom": -2.344, "energy_above_hull_meV_per_atom": 13, "cohesive_energy_eV_per_atom": 5.27, "band_gap_eV": 3.36, "gap_is_direct": false, "least_direct_gap_eV": 3.4, "density_g_per_cm3": 6.31, "volume_Å3_per_atom": 12.55, "magnetic_order": "none", "formation_energy_with_spin_orbit_eV_per_atom": -2.338, "band_gap_with_spin_orbit_eV": 3.35, "least_direct_gap_with_spin_orbit_eV": 3.39, "dimensions_of_bonding": 3, "is_polar": false, "nearest_neighbours_Å": {"Sb–O": 1.99, "Ta–O": 1.99, "K–O": 2.81}, "neighbours": {"K": "12 O at 2.81 Å [KO₁₂ cuboctahedron]", "Ta": "6 O at 1.99 Å [TaO₆ octahedron]", "Sb": "6 O at 1.99 Å [SbO₆ octahedron]", "O": "1 Ta at 1.99 Å, 1 Sb at 1.99 Å (Ta–O–Sb 180°) and 4 K at 2.81 Å"}, "shortest_distances_of_other_pairs_Å": {"K–Ta": 3.44, "K–Sb": 3.44, "K–K": 3.97, "Ta–Sb": 3.97}, "lowest_mixture_of_other_formulas": [{"formula": "KSbO3", "space_group": "Pn-3", "share_of_atoms": 0.5, "formation_energy_eV_per_atom": -1.786, "structure_is_from": "the Materials Project"}, {"formula": "KTaO3", "space_group": "Pm-3m", "share_of_atoms": 0.5, "formation_energy_eV_per_atom": -2.928, "structure_is_from": "the Materials Project"}], "energy_above_that_mixture_meV_per_atom": 13}, "structure": {"cell": {"a": 7.947}, "sites": [["K", "8c", 0.25, 0.25, 0.25], ["Ta", "4a", 0, 0, 0], ["Sb", "4b", 0.5, 0.5, 0.5], ["O", "24e", 0.2499, 0, 0]], "relaxed_in": "r²SCAN", "before_relaxation": {"source": "a calculated one from the Alexandria database", "space_group": "Fm-3m", "cell": {"a": 8.04}, "sites": [["K", "8c", 0.25, 0.25, 0.25], ["Ta", "4a", 0, 0, 0], ["Sb", "4b", 0.5, 0.5, 0.5], ["O", "24e", 0.2494, 0, 0]]}}, "notes_on_the_results": {"notes": ["Through its 6 O, Ta shares corners with 6 Sb. Through its 6 O, Sb shares corners with 6 Ta. That count leaves out K.", "No moments survive from a start with parallel spins.", "The band gap is indirect, from Γ to X. The least direct gap lies at X."]}, "run_times": {"relaxation_and_ground_state": ["The learned potential PET-MAD, first guess at the structure, which DFT may not use (10 atoms): 11 s on 4 vCPUs (AMD EPYC).", "r²SCAN single point, 3 runs (10 atoms): from 5 s (7×7×7 k-mesh) to 14 s (4×4×4 k-mesh, spin-polarised) on 4 vCPUs (Intel Xeon), summing to 26 s.", "r²SCAN relaxation (10 atoms, 4×4×4 k-mesh, 5 steps): 11 s on 4 vCPUs (Intel Xeon).", "r²SCAN single point with band energies, 2 runs (10 atoms, 4×4×4 k-mesh): 4 s (bands at 6 k-points) and 13 s (bands at 33 k-points) on 4 vCPUs (Intel Xeon).", "r²SCAN+SOC single point with band energies (10 atoms, 4×4×4 k-mesh, bands at 6 k-points): 13 s on 4 vCPUs (Intel Xeon).", "Together these used 5.2 vCPU-minutes."]}}